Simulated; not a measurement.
{"formula": "MgCu2Zn3", "space_group": "Cmcm", "property": "relaxed structure and formation energy", "method": {"name": "r²SCAN", "program": "dft", "known_error": "On alloys and other crystals with few anions or none in our tests, it missed measured formation enthalpies by 0.05 eV per atom and volumes by 1.5% on average. Its competing phases and elements may have used any of our builds. Put on one zero, their energies agreed within 0.13 meV per atom in nine of ten, but about one magnetic run in fifty ended in another state."}, "notes": ["A learned potential took the relaxation's first steps, and DFT finished it. No distortion of lower symmetry was looked for, except any that an order of spins or orbitals brings, so the crystal may be unstable against one.", "The hull is built from a list of measured and predicted phases of these elements, in the same method. Most of those were relaxed by a learned potential and then loosely by DFT, which in a few left the potential's cell as it was.", "In our tests the cohesive energies of 22 transition metals missed by 0.4 eV per atom on average, and a compound carries its elements' errors in proportion.", "The states at the Fermi level are averaged over about 0.1 eV.", "A label such as Zn1 counts that element's sites, in the structure's order.", "The formation energy is relative to hcp Mg, fcc Cu and hcp Zn.", "Our list of phases has no other structure of this formula, so none was compared."], "values": {"formation_energy_eV_per_atom": -0.054, "energy_above_hull_meV_per_atom": 111, "cohesive_energy_eV_per_atom": 2.37, "band_gap_eV": 0.0, "states_at_fermi_level_per_eV_per_atom": 0.27, "unenhanced_sommerfeld_coefficient_mJ_per_K2_per_mol_of_atoms": 0.65, "density_g_per_cm3": 6.41, "volume_Å3_per_atom": 15.0, "magnetic_order": "none", "dimensions_of_bonding": 3, "is_polar": false, "nearest_neighbours_Å": {"Cu–Zn": 2.47, "Mg–Cu": 2.72}, "neighbours": {"Mg": "4 Cu at 2.72 Å, 7 Zn (2 at 3.03, 1 at 3.06 and 4 at 3.11 Å) and 2 Mg at 3.21 Å", "Cu": "6 Zn (2 at 2.47, 2 at 2.49 and 2 at 2.53 Å), 2 Cu at 2.51 Å and 2 Mg at 2.72 Å", "Zn1": "4 Cu at 2.49 Å, 4 Zn (2 at 2.52 and 2 at 2.66 Å) and 1 Mg at 3.06 Å", "Zn2": "4 Cu (2 at 2.47 and 2 at 2.53 Å), 4 Zn (1 at 2.66, 2 at 2.83 and 1 at 3.05 Å) and 3 Mg (1 at 3.03 and 2 at 3.11 Å)"}, "lowest_mixture_of_other_formulas": [{"formula": "Cu5Zn8", "space_group": "I-43m", "share_of_atoms": 0.5, "formation_energy_eV_per_atom": -0.126, "structure_is_from": "the Materials Project"}, {"formula": "MgCuZn", "space_group": "Imma", "share_of_atoms": 0.346, "formation_energy_eV_per_atom": -0.208, "structure_is_from": "the Materials Project"}, {"formula": "Mg2CuZn3", "space_group": "R-3m", "share_of_atoms": 0.154, "formation_energy_eV_per_atom": -0.198, "structure_is_from": "Alexandria"}], "energy_above_that_mixture_meV_per_atom": 111}, "structure": {"cell": {"a": 8.681, "b": 8.251, "c": 5.027}, "sites": [["Mg", "4c", 0, 0.1208, 0.25], ["Cu", "8e", 0.2529, 0, 0], ["Zn", "4c", 0, 0.492, 0.25], ["Zn", "8g", 0.1759, 0.756, 0.25]], "relaxed_in": "r²SCAN", "before_relaxation": {"source": "a calculated one from the Alexandria database", "space_group": "Cmcm", "cell": {"a": 8.786, "b": 8.453, "c": 5.026}, "sites": [["Mg", "4c", 0, 0.1187, 0.25], ["Cu", "8e", 0.251, 0, 0], ["Zn", "4c", 0, 0.472, 0.25], ["Zn", "8g", 0.1723, 0.754, 0.25]]}}, "notes_on_the_results": {"notes": ["No lower state came from starting with parallel spins."]}, "run_times": {"relaxation_and_ground_state": ["The learned potential PET-MAD, first guess at the structure, which DFT may not use (12 atoms): 12 s on 4 vCPUs (Intel Xeon).", "r²SCAN single point, 5 runs (12 atoms): from 11 s (180 k-points, light settings) to 42 s (448 k-points) on 4 vCPUs, summing to 2.0 min.", "r²SCAN relaxation, 2 runs (12 atoms): 11 s (448 k-points, 6 steps) and 24 s (240 k-points, 8 steps) on 16 vCPUs.", "r²SCAN single point with band energies (12 atoms, 250 k-points, bands at 222 k-points): 21 s on 16 vCPUs (Intel Xeon).", "Together these used 24 vCPU-minutes."]}}